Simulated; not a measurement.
{"formula": "Cs2NiVSe4", "space_group": "C2/c", "property": "relaxed structure and formation energy", "method": {"name": "r²SCAN+rVV10", "program": "dft"}, "notes": ["A learned potential took the relaxation's first steps, and DFT finished it. No distortion of lower symmetry was looked for, except any that an order of spins or orbitals brings, so the crystal may be unstable against one.", "The hull is built from a list of measured and predicted phases of these elements, in the same method. Most of those were relaxed by a learned potential and then loosely by DFT, which in a few left the potential's cell as it was.", "In our tests the cohesive energies of 22 transition metals missed by 0.4 eV per atom on average, and a compound carries its elements' errors in proportion.", "A label such as Se1 counts that element's sites, in the structure's order.", "r²SCAN's large moments can open a gap in a chalcogenide or pnictide of Fe, Co or Ni that is really a metal, as FeSe is, though a real gap may also be over twice as wide.", "r²SCAN+rVV10 can choose the wrong magnetic order, or give one to a crystal that really has none."], "values": {"formation_energy_eV_per_atom": -1.084, "energy_above_hull_meV_per_atom": 0, "cohesive_energy_eV_per_atom": 3.86, "band_gap_eV": 0.49, "gap_is_direct": false, "least_direct_gap_eV": 0.62, "density_g_per_cm3": 4.69, "volume_Å3_per_atom": 30.58, "magnetic_order": "antiferromagnetic", "kind_of_order_is_decided_in_this_method": true, "net_moment_μB_per_formula_unit": 0.0, "dimensions_of_bonding": 3, "is_polar": false, "nearest_neighbours_Å": {"V–Se": 2.3, "Ni–Se": 2.34, "Cs–Se": 3.54}, "neighbours": {"Cs": "9 Se at 3.54 to 4.09 Å and 1 Cs at 4.00 Å [1 more Se at 4.73 Å]", "Ni": "4 Se (2 at 2.34 and 2 at 2.37 Å) and 2 V at 2.71 and 2.85 Å [NiSe₄ tetrahedron, angles 103 to 112°]", "V": "4 Se at 2.30 Å and 2 Ni at 2.71 and 2.85 Å [VSe₄ tetrahedron]", "Se1": "1 V at 2.30 Å, 1 Ni at 2.37 Å (V–Se–Ni 75°) and 4 Cs at 3.54 to 3.76 Å", "Se2": "1 V at 2.30 Å, 1 Ni at 2.34 Å (V–Se–Ni 72°) and 5 Cs at 3.74 to 4.09 Å"}, "lowest_mixture_of_other_formulas": [{"formula": "Cs3VSe4", "space_group": "Pnma", "share_of_atoms": 0.5, "formation_energy_eV_per_atom": -1.328, "structure_is_from": "Alexandria"}, {"formula": "CsNi2VSe4", "space_group": "Ama2", "share_of_atoms": 0.5, "formation_energy_eV_per_atom": -0.818, "structure_is_by_analogy": true}], "energy_above_that_mixture_meV_per_atom": -11}, "structure": {"cell": {"a": 14.535, "b": 5.567, "c": 13.568, "beta": 116.96}, "sites": [["Cs", "8f", 0.1785, 0.2486, 0.096], ["Ni", "4e", 0, 0.012, 0.25], ["V", "4e", 0, 0.4995, 0.25], ["Se", "8f", 0.0609, 0.2536, 0.6563], ["Se", "8f", 0.132, 0.2626, 0.3717]], "relaxed_in": "r²SCAN+rVV10", "before_relaxation": {"source": "a guess, made by putting other elements into another crystal's structure, and relaxing or resizing it with learned potentials", "space_group": "Fddd", "origin_choice": 2, "cell": {"a": 5.605, "b": 14.622, "c": 25.65}, "sites": [["Cs", "16g", 0.125, 0.125, 0.4483], ["Ni", "8a", 0.125, 0.125, 0.125], ["V", "8b", 0.125, 0.125, 0.625], ["Se", "32h", 0.1196, 0.2841, 0.9255]]}}, "notes_on_the_results": {"notes": ["The crystal's relaxation began in space group Fddd with 16 atoms in the primitive cell, and didn't keep that symmetry.", "Through its 4 Se, Ni shares edges with 2 V. Through its 4 Se, V shares edges with 2 Ni. That count leaves out Cs.", "The formation energy is relative to bcc Cs, ferromagnetic fcc Ni, bcc V and trigonal Se.", "No other structure of this formula was found to lie lower.", "The band gap is indirect, from the zone-boundary point k = (0.5, 0.5, −0.5) to the zone-boundary point k = (1, 0, −0.5). The least direct gap lies at the zone-boundary point k = (0.5, 0.5, −0.5). Here k is in the reciprocal axes of the conventional cell."], "on_the_method": {"known_error": "On compounds with a large volume per atom in our tests, it missed measured formation enthalpies by 0.06 eV per atom and volumes by 1.7% on average. Its competing phases and elements may have used any of our builds. Put on one zero, their energies agreed within 0.13 meV per atom in nine of ten, but about one magnetic run in fifty ended in another state."}}, "run_times": {"relaxation_and_ground_state": ["The learned potential PET-OMat, first guess at the structure, which DFT may not use (16 atoms): 11 s on 4 vCPUs (AMD EPYC).", "r²SCAN+rVV10 single point, 4 runs (16 atoms): from 23 s (30 k-points, light settings) to 55 s (30 k-points, spin-polarised, light settings) on 4 vCPUs (Intel Xeon), summing to 2.5 min.", "r²SCAN+rVV10 single point, 20 runs (spin-polarised): from 24 s (32 atoms, 20 k-points, light settings) to 6.0 min (32 atoms, 60 k-points) on 16 vCPUs, summing to 26 min.", "r²SCAN+rVV10 relaxation, 5 runs (spin-polarised): from 30 s (16 atoms, 40 k-points, 6 steps) to 10 min (32 atoms, 60 k-points, 13 steps) on 16 vCPUs (Intel Xeon), summing to 16 min.", "r²SCAN+rVV10 single point with band energies, 2 runs (16 atoms, 100 k-points, spin-polarised): 3.0 min (bands at 47 k-points) and 3.1 min (bands at 134 k-points) on 16 vCPUs (Intel Xeon).", "Together these used 13 vCPU-hours."]}}